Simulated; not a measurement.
{"formula": "Y2CoIrGa", "space_group": "Imm2", "property": "relaxed structure and formation energy", "method": {"name": "r²SCAN", "program": "dft", "known_error": "On magnetic metals in our tests, it missed measured formation enthalpies by 0.08 eV per atom and volumes by 2% on average. Its competing phases and elements may have used one too. Put on one zero, their energies agreed within 0.13 meV per atom in nine of ten, but about one magnetic run in fifty ended in another state."}, "notes": ["A learned potential took the relaxation's first steps, and DFT finished it. No distortion of lower symmetry was looked for, except any that an order of spins or orbitals brings, so the crystal may be unstable against one.", "The values with spin–orbit coupling rest on a further run, with no atom moved and the spins started along c. All the others leave it out.", "The hull is built from a list of measured and predicted phases of these elements, in the same method. Most of those were relaxed by a learned potential and then loosely by DFT, which in a few left the potential's cell as it was.", "In our tests the cohesive energies of 22 transition metals missed by 0.4 eV per atom on average, and a compound carries its elements' errors in proportion.", "The states at the Fermi level are averaged over about 0.1 eV.", "The formation energy is relative to hcp Y (ferromagnetic in r²SCAN, unlike the real metal; the moments lower that metal by about 40 meV per Y atom), ferromagnetic fcc Co (lower in r²SCAN than its usual form), fcc Ir and α-Ga.", "Our list of phases has no other structure of this formula, so none was compared.", "r²SCAN puts the magnetic metals Cr, Fe and Co too low in energy beside many of their compounds, so one that has been made can seem unstable, most of all where that element is among its competing phases. In our tests, the formation energies of CoSb, Co₂P, Zr₂Co, HfCo₂, FeGe, FeSi and Cr₃Si lay about 0.1 to 0.2 eV per atom above measured ones, but those of Pt's alloys with Cr or Fe (CrPt₃, FePt, FePt₃ and Fe₃Pt) lay about as far below.", "r²SCAN can give a metal moments that are too large, or that the real one lacks, and can choose the wrong order."], "values": {"formation_energy_eV_per_atom": -0.638, "energy_above_hull_meV_per_atom": 51, "cohesive_energy_eV_per_atom": 5.22, "band_gap_eV": 0.0, "states_at_fermi_level_per_eV_per_atom": 0.54, "unenhanced_sommerfeld_coefficient_mJ_per_K2_per_mol_of_atoms": 1.27, "density_g_per_cm3": 8.55, "volume_Å3_per_atom": 19.38, "magnetic_order": "ferromagnetic", "kind_of_order_is_decided_in_this_method": true, "net_moment_μB_per_formula_unit": 1.01, "formation_energy_with_spin_orbit_eV_per_atom": -0.634, "band_gap_with_spin_orbit_eV": 0.0, "states_at_fermi_level_with_spin_orbit_per_eV_per_atom": 0.55, "dimensions_of_bonding": 3, "is_polar": true, "nearest_neighbours_Å": {"Co–Ir": 2.44, "Co–Ga": 2.53, "Y–Co": 2.87}, "neighbours": {"Y": "3 Co (1 at 2.87 and 2 at 3.01 Å), 3 Ir at 2.95 Å, 4 Ga (1 at 3.21, 2 at 3.25 and 1 at 3.28 Å) and 5 Y (1 at 3.46 and 4 at 3.54 Å)", "Co": "2 Ir at 2.44 and 3.05 Å, 2 Ga at 2.53 Å and 6 Y (2 at 2.87 and 4 at 3.01 Å)", "Ir": "2 Co at 2.44 and 3.05 Å, 2 Ga at 2.67 Å and 6 Y at 2.95 Å", "Ga": "2 Co at 2.53 Å, 2 Ir at 2.67 Å and 8 Y (2 at 3.21, 4 at 3.25 and 2 at 3.28 Å) [icosahedron]"}, "lowest_mixture_of_other_formulas": [{"formula": "Y3Ir2Ga2", "space_group": "Pbcm", "share_of_atoms": 0.455, "formation_energy_eV_per_atom": -0.908, "structure_is_from": "Alexandria"}, {"formula": "YCo11", "space_group": "I4_1/amd", "share_of_atoms": 0.218, "formation_energy_eV_per_atom": -0.06, "structure_is_from": "our own calculations"}, {"formula": "Y5Ir3", "space_group": "P4/ncc", "share_of_atoms": 0.187, "formation_energy_eV_per_atom": -0.832, "structure_is_from": "the Materials Project"}, {"formula": "YGa", "space_group": "Cmcm", "share_of_atoms": 0.14, "formation_energy_eV_per_atom": -0.764, "structure_is_from": "the Materials Project"}], "energy_above_that_mixture_meV_per_atom": 51}, "structure": {"cell": {"a": 4.199, "b": 8.406, "c": 5.49}, "sites": [["Y", "4d", 0, 0.2944, 0], ["Co", "2a", 0, 0, 0.2634], ["Ir", "2a", 0, 0, 0.7071], ["Ga", "2b", 0, 0.5, 0.5075]], "relaxed_in": "r²SCAN", "before_relaxation": {"source": "a calculated one from the Open Quantum Materials Database", "space_group": "Imm2", "cell": {"a": 4.118, "b": 8.438, "c": 5.606}, "sites": [["Y", "4d", 0, 0.2953, 0], ["Co", "2a", 0, 0, 0.2643], ["Ir", "2a", 0, 0, 0.7136], ["Ga", "2b", 0, 0.5, 0.5137]]}}, "run_times": {"relaxation_and_ground_state": ["The learned potential PET-OMat, first guess at the structure, which DFT may not use (5 atoms): 11 s on 4 vCPUs (AMD EPYC).", "r²SCAN single point, 5 runs (5 atoms): from 11 s (96 k-points, spin-polarised) to 51 s (1,152 k-points, spin-polarised) on 4 vCPUs (AMD EPYC), summing to 2.4 min.", "r²SCAN single point, 7 runs (spin-polarised): from 19 s (10 atoms, 288 k-points, light settings) to 60 s (20 atoms, 288 k-points) on 16 vCPUs (AMD EPYC), summing to 3.5 min.", "r²SCAN relaxation, 3 runs (spin-polarised): from 23 s (10 atoms, 210 k-points, 5 steps) to 42 s (20 atoms, 112 k-points, 4 steps) on 16 vCPUs (AMD EPYC), summing to 94 s.", "r²SCAN single point with band energies (5 atoms, 1,152 k-points, bands at 331 k-points, spin-polarised): 34 s on 16 vCPUs (AMD EPYC).", "r²SCAN single point with density of states (5 atoms, 288 k-points, 2,304-point k-mesh for the density of states, spin-polarised): 25 s on 16 vCPUs (AMD EPYC).", "r²SCAN+SOC single point with density of states (5 atoms, 288 k-points, 2,304-point k-mesh for the density of states): 1.8 min on 16 vCPUs (AMD EPYC).", "Together these used 2.3 vCPU-hours."]}}